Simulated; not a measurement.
{"property": "hyperfine couplings of a paramagnetic defect, as ESR and ENDOR would see them", "host": "β-Si₃N₄", "formula": "Si3N4", "defect": "B on a site of Si", "symbol": "B_Si", "charge": 0, "spin_S": "1/2", "method": "Every coupling is calculated by DFT, and not measured, in the plane-wave PAW program VASP 6.6.1 (a patched build), with the tensors as in Szász, Hornos, Marsman and Gali (Phys. Rev. B 88, 075202). Each is under its method's name: the screened hybrid HSE06; DD-PBE0, an unscreened hybrid with a share of 1/ε∞ = 0.248 of exact exchange (with ε∞ from r²SCAN in our DFT code); the meta-GGA r²SCAN; or the GGA PBEsol. With less exact exchange a trapped carrier tends to spread further. The cell has 168 sites, on r²SCAN's lattice from our DFT code, with the Γ point alone, a cutoff of 400 eV and the PAW files B, N and Si_GW. The starting structure and the spin came from an earlier search over sites, shapes and spins, in r²SCAN and HSE06 in our DFT code. HSE06 relaxed it at that spin, aiming at forces under 0.05 eV/Å. Each method was then made self-consistent at that one structure and spin, from HSE06's orbitals. The contact term includes VASP's perturbative term for the core's polarisation at B and N, which VASP finds with a GGA's potential in every method. It leaves out the frozen core's polarisation at Si. The calculation is scalar-relativistic, with no spin–orbit coupling, and so has no g shift and no orbital term. It has no vibrations either. Nuclear spins, moments and abundances are from EasySpin's table, after Stone (IAEA INDC(NDS)-0658 and 0650).", "lab_check": "For nuclei other than transition-metal guests' own, the method passed its check against 73 measured couplings of 45 centres: HSE06's median error in a coupling's size was 7%, with 65 within 30%. DD-PBE0's was 7%, r²SCAN's 10% and PBEsol's 19%. HSE06's median error in 16 measured quadrupole couplings' sizes was 8%, and 58 of 71 centres had the point group of their source's model. Signs weren't checked, and many of the measured values were read from abstracts or from others' tables. Another 8 measured centres have no finished calculation.", "known_error": "In tests in HSE06 on a few centres, the largest coupling of the atom with the most spin changed by up to 7% in a cell twice as large (5 centres, in SiC, AlN, Si₃N₄ and HfO₂), by up to 3% with a higher cutoff and finer grids (9 centres), and by under 1% when relaxed further (10). In the first two of those tests, weaker couplings changed by up to 11% and 6%. All of those were at the Γ point. For five more centres in smaller cells of InGaZnO₄, In₂O₃ and ZnO, three of them at a mean-value point, the higher cutoff and finer grids changed none by over 4%. In narrower gaps the spin reaches further, and the errors are larger: for Se⁺ in Si, in PBEsol, 512 sites on a mesh changed the nearest Si's coupling by about 20%, and a weaker one by over a factor of two. Each PAW file was tested on a few small radicals or free ions, against all-electron X2C in PySCF in the same functional, with the coupling's operator by our own code. Each isotope below has VASP's error in a for the worst test with s-like spin, and for the worst with pure p or d spin, whose a comes from polarisation alone, where there was such a test. Those errors are percentages of the all-electron HSE06 value, and a positive one lies on the side away from zero. With p or d spin, much of r²SCAN's and PBEsol's difference from HSE06 in a is this error in the core's treatment, so b and the atoms' spins compare the functionals more fairly. The field gradients weren't tested in that way. Quadrupole couplings of B, Zn, Ga, Ge and In may be somewhat off. Searching 61 defects again, with three times the random moves, found a lower state at 7 of their 183 stable charges (4%).", "definitions": "Couplings are for H = S·A·I, with the state's whole spin S, and include the sign of the isotope's magnetic moment. The isotropic part a is the contact term. The axial part b is half of the dipolar principal value of largest size, so an axial tensor has a + 2b along its axis and a − b across it. At g = 2, 28.0 MHz splits a line by 1 mT. Vzz is the electric field gradient's principal value of largest size, and η is |Vxx − Vyy|/|Vzz|. In the methods other than HSE06, b and Vzz are from the principal values whose axes lie nearest to HSE06's. An atom's spin is the net spin, in electrons, of all the space that is nearer to it than to any other atom, so a vacancy's is shared among its neighbours. The parts by angular momentum are those within its PAW sphere, which misses much of a diffuse orbital and can take in some of a neighbour's. Places are in Å from the defect's middle. They and the axes are in the Cartesian frame of the primitive cell below. A small v is a vacancy.", "structure_in_HSE06": {"in_words": "One B lies on a 4-fold site of Si, with 4 N at 1.57 to 1.74 Å.", "atoms_as_element_x_y_z_spin": ["B 0.00 0.00 0.00 -0.01", "N -0.27 1.55 0.00 0.00", "N 0.69 -0.49 -1.33 0.02", "N 0.69 -0.48 1.33 0.02", "N -1.58 -0.72 0.00 0.74"]}, "spin_on_all_atoms_by_element": {"HSE06": {"B": -0.01, "N": 1.01, "Si": 0.0}, "DD-PBE0": {"B": -0.01, "N": 1.01, "Si": 0.0}, "r²SCAN": {"B": -0.01, "N": 1.02, "Si": -0.01}, "PBEsol": {"B": -0.01, "N": 1.0, "Si": 0.01}}, "isotopes": {"¹¹B": {"I": "3/2", "γ/2π_MHz/T": 13.663, "Q_barn": 0.04059, "natural_abundance_percent": 80.1, "tests_on_radicals": {"with s-like spin": {"all_electron_a_in_HSE06_MHz": 375, "VASP's_error_percent": {"HSE06": 1, "r²SCAN": 2, "PBEsol": 4}}, "with pure p spin": {"all_electron_a_in_HSE06_MHz": -22.0, "VASP's_error_percent": {"HSE06": 99, "r²SCAN": -81, "PBEsol": 5}}, "VASP's_error_in_b_in_HSE06_percent": 2}}, "¹⁴N": {"I": "1", "γ/2π_MHz/T": 3.078, "Q_barn": 0.02044, "natural_abundance_percent": 99.632, "tests_on_radicals": {"with s-like spin": {"all_electron_a_in_HSE06_MHz": 127, "VASP's_error_percent": {"HSE06": 2, "r²SCAN": 13, "PBEsol": 5}}, "with pure p spin": {"all_electron_a_in_HSE06_MHz": 26.2, "VASP's_error_percent": {"HSE06": 6, "r²SCAN": 67, "PBEsol": 22}}, "VASP's_error_in_b_in_HSE06_percent": 3}}, "²⁹Si": {"I": "1/2", "γ/2π_MHz/T": -8.465, "natural_abundance_percent": 4.6832, "tests_on_radicals": {"with s-like spin": {"all_electron_a_in_HSE06_MHz": -416, "VASP's_error_percent": {"HSE06": 1, "r²SCAN": -5, "PBEsol": 2}}, "with pure p spin": {"all_electron_a_in_HSE06_MHz": -145, "VASP's_error_percent": {"HSE06": 3, "r²SCAN": -15, "PBEsol": 8}}, "VASP's_error_in_b_in_HSE06_percent": -1}}}, "about_the_shells": "No symmetry was imposed on the runs. The approximate point group has those of the crystal's operations that keep the nearby atoms within 0.07 Å (0.2 Å in a flexible network, if its bonds match), and the main spins and their couplings within 15%, in HSE06 or on a mesh if one was run. Spins and tensors are averaged over it, since the supercell and its k-point often have less symmetry than the defect. Where they split like nuclei by more than that, the group found is too low. A shell is the nuclei of one element that lie about as far from the defect's middle and whose principal values match within about 5% of the largest, by symmetry or by chance. Its values are their mean, and its place, neighbours and axis are those of one of them. Only the defect's own atoms, those with the most spin and the most strongly coupled are given, and none that lies nearly as close to the defect's image in the next cell. The values are for one frozen structure, whose spin can be gathered on fewer atoms than ESR finds. A real centre that hops or tunnels between like distortions shows their average, and one on another of the host's sites may differ.", "approximate_point_group": "Cs", "shells": [{"nucleus": "¹¹B", "count": 1, "role": "the defect's own", "place_Å": "0.00 0.00 0.00", "from_the_nearest_atom_with_the_most_spin_Å": 1.74, "neighbours": "4 N at 1.57 to 1.74 Å", "spin_on_each_atom": {"HSE06": -0.011, "DD-PBE0": -0.011, "r²SCAN": -0.013, "PBEsol": -0.007}, "spin_in_its_sphere_in_HSE06": {"s": -0.003, "p": -0.011}, "isotropic_a_MHz": {"HSE06": -13.3, "DD-PBE0": -13.3, "r²SCAN": -14.6, "PBEsol": -9.1}, "core's_part_of_a_in_HSE06_MHz": 1.54, "axial_b_MHz": {"HSE06": 1.63, "DD-PBE0": 1.64, "r²SCAN": 1.33, "PBEsol": 1.09}, "principal_values_in_HSE06_MHz": [-15.4, -14.4, -10.0], "axis_of_b_in_HSE06": "0.93 0.38 0.00", "quadrupole_coupling_eQVzz/h_MHz": {"HSE06": 1.25, "DD-PBE0": 1.26, "r²SCAN": 1.18, "PBEsol": 0.93}, "η_in_HSE06": 0.0}, {"nucleus": "¹⁴N", "count": 1, "role": "the one with the most spin in HSE06", "place_Å": "-1.58 -0.72 0.00", "neighbours": "1 B at 1.74 Å and 2 Si at 1.81 Å", "spin_on_each_atom": {"HSE06": 0.741, "DD-PBE0": 0.743, "r²SCAN": 0.676, "PBEsol": 0.514}, "spin_in_its_sphere_in_HSE06": {"s": 0.021, "p": 0.499}, "isotropic_a_MHz": {"HSE06": 31.6, "DD-PBE0": 31.1, "r²SCAN": 49.1, "PBEsol": 16.5}, "core's_part_of_a_in_HSE06_MHz": -36.9, "axial_b_MHz": {"HSE06": 36.6, "DD-PBE0": 36.8, "r²SCAN": 34.2, "PBEsol": 25.3}, "principal_values_in_HSE06_MHz": [105, -5.21, -4.95], "axis_of_b_in_HSE06": "0.00 0.00 1.00", "quadrupole_coupling_eQVzz/h_MHz": {"HSE06": 3.35, "DD-PBE0": 3.39, "r²SCAN": 2.79, "PBEsol": 1.43}, "η_in_HSE06": 0.03}, {"nucleus": "²⁹Si", "count": 2, "place_Å": "-3.07 0.31 0.00", "from_the_nearest_atom_with_the_most_spin_Å": 1.81, "neighbours": "4 N at 1.72 to 1.81 Å", "spin_on_each_atom": {"HSE06": 0.001, "DD-PBE0": 0.001, "r²SCAN": -0.002, "PBEsol": 0.002}, "spin_in_its_sphere_in_HSE06": {"s": -0.003, "p": -0.007, "d": 0.005}, "isotropic_a_MHz": {"HSE06": 27.2, "DD-PBE0": 27.1, "r²SCAN": 25.8, "PBEsol": 18.5}, "axial_b_MHz": {"HSE06": 0.28, "DD-PBE0": 0.28, "r²SCAN": 0.32, "PBEsol": 0.23}, "principal_values_in_HSE06_MHz": [27.7, 27.1, 26.7], "axis_of_b_in_HSE06": "0.99 -0.11 0.00"}, {"nucleus": "¹⁴N", "count": 2, "place_Å": "-1.70 -0.76 -2.81", "from_the_nearest_atom_with_the_most_spin_Å": 2.81, "neighbours": "3 Si at 1.74 to 1.75 Å", "spin_on_each_atom": {"HSE06": 0.084, "DD-PBE0": 0.083, "r²SCAN": 0.092, "PBEsol": 0.092}, "spin_in_its_sphere_in_HSE06": {"s": 0.003, "p": 0.062}, "isotropic_a_MHz": {"HSE06": 5.79, "DD-PBE0": 5.7, "r²SCAN": 7.4, "PBEsol": 3.68}, "core's_part_of_a_in_HSE06_MHz": -4.71, "axial_b_MHz": {"HSE06": 4.88, "DD-PBE0": 4.84, "r²SCAN": 5.27, "PBEsol": 4.85}, "principal_values_in_HSE06_MHz": [15.5, 0.91, 0.91], "axis_of_b_in_HSE06": "-0.02 -0.01 1.00", "quadrupole_coupling_eQVzz/h_MHz": {"HSE06": -1.52, "DD-PBE0": -1.53, "r²SCAN": -1.46, "PBEsol": -1.41}, "η_in_HSE06": 0.08}, {"nucleus": "²⁹Si", "count": 2, "place_Å": "-0.09 -0.08 -2.82", "from_the_nearest_atom_with_the_most_spin_Å": 3.25, "neighbours": "4 N at 1.73 to 1.76 Å", "spin_on_each_atom": {"HSE06": 0.0, "DD-PBE0": 0.0, "r²SCAN": 0.0, "PBEsol": 0.002}, "spin_in_its_sphere_in_HSE06": {"p": -0.001, "d": 0.001}, "isotropic_a_MHz": {"HSE06": 4.41, "DD-PBE0": 4.36, "r²SCAN": 5.13, "PBEsol": 4.57}, "axial_b_MHz": {"HSE06": -0.52, "DD-PBE0": -0.52, "r²SCAN": -0.5, "PBEsol": -0.39}, "principal_values_in_HSE06_MHz": [4.99, 4.86, 3.37], "axis_of_b_in_HSE06": "-0.58 -0.29 0.76"}, {"nucleus": "¹⁴N", "count": 2, "place_Å": "0.69 -0.49 -1.33", "from_the_nearest_atom_with_the_most_spin_Å": 2.64, "neighbours": "1 B at 1.58 Å and 2 Si at 1.73 Å", "spin_on_each_atom": {"HSE06": 0.02, "DD-PBE0": 0.019, "r²SCAN": 0.024, "PBEsol": 0.03}, "spin_in_its_sphere_in_HSE06": {"s": 0.001, "p": 0.015}, "isotropic_a_MHz": {"HSE06": 2.16, "DD-PBE0": 2.19, "r²SCAN": 2.34, "PBEsol": 1.44}, "core's_part_of_a_in_HSE06_MHz": -1.09, "axial_b_MHz": {"HSE06": 1.28, "DD-PBE0": 1.28, "r²SCAN": 1.5, "PBEsol": 1.69}, "principal_values_in_HSE06_MHz": [4.73, 0.92, 0.84], "axis_of_b_in_HSE06": "0.68 0.38 -0.63", "quadrupole_coupling_eQVzz/h_MHz": {"HSE06": -2.6, "DD-PBE0": -2.6, "r²SCAN": -2.49, "PBEsol": -2.3}, "η_in_HSE06": 0.4}, {"nucleus": "²⁹Si", "count": 4, "place_Å": "-1.90 -2.49 -2.90", "from_the_nearest_atom_with_the_most_spin_Å": 3.41, "neighbours": "4 N at 1.73 to 1.74 Å", "spin_on_each_atom": {"HSE06": 0.0, "DD-PBE0": 0.0, "r²SCAN": 0.0, "PBEsol": 0.001}, "spin_in_its_sphere_in_HSE06": {"p": -0.001, "d": 0.001}, "isotropic_a_MHz": {"HSE06": 3.77, "DD-PBE0": 3.73, "r²SCAN": 4.37, "PBEsol": 3.63}, "axial_b_MHz": {"HSE06": -0.48, "DD-PBE0": -0.48, "r²SCAN": -0.47, "PBEsol": -0.36}, "principal_values_in_HSE06_MHz": [4.31, 4.18, 2.82], "axis_of_b_in_HSE06": "0.01 0.55 0.83"}, {"nucleus": "²⁹Si", "count": 2, "place_Å": "2.27 -1.20 -1.42", "from_the_nearest_atom_with_the_most_spin_Å": 4.13, "neighbours": "4 N at 1.73 to 1.75 Å", "spin_on_each_atom": {"HSE06": 0.0, "DD-PBE0": 0.0, "r²SCAN": 0.0, "PBEsol": 0.0}, "isotropic_a_MHz": {"HSE06": 1.2, "DD-PBE0": 1.15, "r²SCAN": 1.75, "PBEsol": 2.01}, "axial_b_MHz": {"HSE06": -0.22, "DD-PBE0": -0.22, "r²SCAN": -0.19, "PBEsol": -0.14}, "principal_values_in_HSE06_MHz": [1.48, 1.36, 0.76], "axis_of_b_in_HSE06": "0.95 -0.31 -0.08"}], "agreement_between_methods": {"about": "Each is against HSE06. The overlap is 1 − Σ|s − s′|/Σ(|s| + |s′|) over all atoms, and is 1 where their spins are the same. The counts and the mean are over the shells above that have a principal value of 5 MHz or more in HSE06, and the mean is of the changes' sizes, in the principal value whose axis lies nearest to that of HSE06's largest. DD-PBE0 has nearly HSE06's share of exact exchange in this host, so their agreement is little test.", "DD-PBE0": {"overlap_of_the_atoms'_spins": 1.0, "shells_with_the_same_sign_of_a": "4 of 4", "same_strongest_shell": true, "mean_change_in_the_largest_principal_value_percent": 0}, "r²SCAN": {"overlap_of_the_atoms'_spins": 0.93, "shells_with_the_same_sign_of_a": "4 of 4", "same_strongest_shell": true, "mean_change_in_the_largest_principal_value_percent": 10}, "PBEsol": {"overlap_of_the_atoms'_spins": 0.78, "shells_with_the_same_sign_of_a": "4 of 4", "same_strongest_shell": true, "mean_change_in_the_largest_principal_value_percent": 28}}, "host_crystal": {"space_group": "P6_3/m", "primitive_cell_Å": ["0.0000 0.0000 -2.9061", "3.8027 -6.5865 0.0000", "-7.6055 0.0000 0.0000"], "supercell_matrix": [[0, 2, 1], [0, 1, -1], [-4, -1, 0]], "nearest_image_Å": 13.2}, "run_times": ["a rough start in PBEsol or PBEsol+U, an HSE06 relaxation, and the couplings in HSE06 and then in the three other methods, in VASP (168 atoms): 2,902 s on 16 vCPUs (AMD EPYC)."]}